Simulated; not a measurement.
{"formula": "BaLa2S4", "space_group": "Pnma", "property": "refractive index and optical absorption", "method": {"name": "r²SCAN+rVV10 by independent particles, moved to HSE06's gap, without excitons, local fields, phonons or spin–orbit coupling", "program": "dft", "known_error": "In our tests on 54 crystals with direct gaps over 1.2 eV, it missed the refractive index measured below the gap by 3% on average, while Abbe numbers were about a quarter too high, and absorption near the edge was often only half the measured."}, "notes": ["r²SCAN+rVV10 misplaces the f levels of La, so the transitions from or to them are unreliable.", "The onsets share the error of HSE06's gap. In our tests on 150 semiconductors to which it gave 1 to 4 eV, HSE06 missed the measured gap by 0.3 eV on average, and was up to about 1 eV too narrow in ionic ones.", "The remaining notes are on the crystal's structure and ground state.", "The gap in r²SCAN+rVV10 is typically 20 to 30% too narrow, by our tests."], "values": {"refractive_index_at_long_wavelengths": 2.37, "electronic_permittivity": 5.63, "refractive_index_at_589_nm": 2.51, "refractive_index_at_589_nm_by_polarisation": {"along a": 2.5, "along b": 2.51, "along c": 2.5}, "birefringence_at_long_wavelengths": 0.015, "birefringence_at_589_nm": 0.013, "abbe_number": null, "onset_of_direct_absorption_at_1_per_μm_eV": 3.26, "onset_above_band_gap_eV": 0.54, "onset_of_direct_absorption_at_10_per_μm_eV": 3.71, "direct_absorption_at_589_nm_per_μm": 0, "efficiency_of_an_ideal_solar_cell_0.5_μm_thick_by_direct_absorption_percent": 2.5}, "structure": {"cell": {"a": 11.976, "b": 4.318, "c": 14.998}, "sites": [["Ba", "4c", 0.236, 0.25, 0.1559], ["La", "4c", 0.3951, 0.25, 0.3995], ["La", "4c", 0.4379, 0.25, 0.8888], ["S", "4c", -0.0037, 0.25, 0.2815], ["S", "4c", 0.1503, 0.25, 0.5085], ["S", "4c", 0.2253, 0.25, 0.8116], ["S", "4c", 0.4406, 0.25, 0.5855]], "relaxed_in": "r²SCAN+rVV10", "starting_structure": "a calculated one from the Alexandria database"}, "ground_state": {"method": "r²SCAN+rVV10", "program": "dft", "energy_above_hull_meV_per_atom": 0, "magnetic_order": "none"}, "notes_on_the_results": {"notes": ["Every transition is moved up by 0.53 eV, which makes the least direct gap 2.73 eV, as in HSE06. That is also its band gap.", "The transition across r²SCAN+rVV10's least direct gap, at Γ, is forbidden or nearly so: its Kane energy 2|p|²/m is under 0.01 eV. The first transition at that point whose mean Kane energy is 1 eV or more lies 0.97 eV higher.", "Direct absorption that is under 1 per μm, but can still matter in a thick piece, begins at the least direct gap of 2.73 eV.", "Some polarisation reaches 1 per μm at 3.19 eV, and at 3.34 eV all of them do, a spread of 0.15 eV. By axis, it is first reached at 3.19 eV along a, 3.34 eV along b and 3.32 eV along c.", "Up to 10 eV, the mean ε₂, smoothed, has peaks of 7.8 at 4.9 eV and 8.5 at 7.2 eV.", "The mean index rises by 0.1142 from 656 to 486 nm, for an Abbe number of 13.2, which doesn't count, since the crystal absorbs at or near those wavelengths.", "Sunlight (AM1.5G) offers 3.8 mA/cm² above the band gap of 2.73 eV, of which a film 500 nm thick on a mirror, with no reflection at its front, absorbs 1.1. With only the radiative loss of a perfect absorber with that gap, a film's efficiency would be 2.5%."]}, "run_times": {"this_property": ["HSE06 single point with band energies (28 atoms, 12 k-points, bands at 5 k-points): 52 s on 32 vCPUs (AMD EPYC).", "r²SCAN+rVV10 single point with independent-particle optics, 2 runs (28 atoms, 24 k-points): 35 s (1 k-point for the optics, 167 empty bands) and 17 min (254 empty bands) on 16 vCPUs (AMD EPYC).", "Together these used 5.1 vCPU-hours."]}}